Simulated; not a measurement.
{"property": "formation energy and charge levels of a defect in a 2D semiconductor or insulator", "host": "monolayer WSe₂ (2H) under 4% biaxial tension", "formula": "WSe2", "defect": "Ta on a site of W", "symbol": "Ta_W", "series": ["Atoms on a site of W, in monolayer WSe₂ under 4% biaxial tension, with what is put in changing", "Ta_W in monolayer WSe₂, with the biaxial strain changing"], "method": "Plane-wave PAW DFT in our DFT code, on a free-standing monolayer that repeats only in its plane, with no symmetry and no vibrations. r²SCAN+rVV10 made 54 rough relaxations in a cell of 48 sites at one k-point, from different sites, remade bonds, random moves and net spins, and from the lowest neutral shapes among 120 relaxations in the learned potential PET-MAD and in another. r²SCAN+rVV10 relaxed the lowest few at each charge in the main cell of 108 sites at Γ, and HSE06, which has no dispersion here, relaxed the lowest few of those, and each charge's shape at the next. r²SCAN+rVV10 also tried HSE06's lowest. rev-vdW-DF2 relaxed only r²SCAN+rVV10's lowest, or failing that HSE06's. Each of these three functionals has its own lattice, which is strained and held. Forces were brought under 0.025 eV/Å. The charges from −2 to +2 were tried. The screened hybrid is a single point on HSE06's structure. It is r²SCAN with a share of exact exchange that follows the sheet's calculated screening, from 6% at short range to 100% at long range. Spin–orbit coupling is only in the values that name it, which are single points with any moment along the normal. Each listed charge's lowest state in the main cell was tested by our DFT code's search for lower electronic states. A charged cell is corrected to a lone defect by our own form of the dielectric-slab correction (after Komsa and others, Phys. Rev. X 4, 031044), with r²SCAN+rVV10's static polarisabilities and the far atoms' potentials.", "lab_check_and_known_error": "This kind missed its lab check for levels, sites and ionisation energies, and passed it for the type of doping. The levels were measured by tunnelling in Mo and W dichalcogenides on substrates, while these sheets are free, and are themselves uncertain by 0.1 to 0.35 eV. With spin–orbit shifts added, HSE06's one-electron levels missed 21 measured depths by 0.30 eV on average (14% of the gap, against a mark of 10%), mostly by being shallower, and ordered 87% of clearly different pairs rightly. Its charge transition levels missed 12 by 0.29 eV (15%), the screened hybrid's by 0.27 (14%), and both ordered only 55% rightly. HSE06 had the measured type of doping in 24 of 26 cases, and the site, shape or spin in 10 of 14, some of them measured on thicker crystals, and two hosts' ionisation energies missed by 3% on average. Before doubtful measurements were set aside those were 25 of 29, 10 of 15 and, for three hosts, 6%. No formation energy was checked against a measurement. In r²SCAN+rVV10, and mostly in Mo and W dichalcogenides, a cell about twice as large moved formation energies and levels by 0.02 eV on average (under 1% of the mean energy or gap), though a shallow carrier's can move by 0.2. In that functional VASP repeated 49 formation energies to 0.02 eV on average (0.7% of their mean size), and 99 levels to under 0.01 eV (0.3% of the gap). In 59 cases from across this kind, a search with three times the starts found an HSE06 state that was over 0.1 eV lower (4% of a typical gap) at 10 of 195 charges, by up to 0.85 eV, though at none in a Mo or W dichalcogenide.", "definitions": "A defect counts as named while its guests stay near their sites and no other atom leaves its own by most of a bond. Other defects of the same atoms, such as swaps, weren't searched in full. Charge transition levels are thermodynamic, between the lowest shapes and spins found at each charge, and include the weakly screened energy of charging a sheet in vacuum. Of the band gaps, only the screened hybrid's and G₀W₀'s have that energy too, so a level just beyond another method's edge (a negative depth) can be inside a free sheet's gap. The screened hybrid's depths can be a few tenths of an eV too large, as its gap is mostly wider than G₀W₀'s and lacks spin–orbit coupling. A substrate or a dielectric would narrow the gap, and make donors and acceptors shallower. A carrier spreads over the cell if its mean weight on the outer half of the atoms is over 60% of that on all. A charge that is only such a carrier isn't counted, and a method that doesn't hold a charge has no value for its levels. A defect that is positive at mid-gap acts as a donor, and one that is negative as an acceptor, while a neutral one may still be a deep trap. There two charges are given where a level lies within 0.1 eV, and a neutral defect's spread carrier counts as given up. The screening length is 2π times the in-plane polarisability. One-electron levels are Kohn–Sham eigenvalues above that method's valence band, aligned by the far atoms with no charge correction. They're among the ten bands on either side of the last filled one, less those that spread over the cell. Without spin or spin–orbit coupling each holds two electrons. HSE06's solid reservoirs have r²SCAN+rVV10's cells, which are scaled to its own minimum unless they hold layers, chains or molecules. In a limit that is rich in one of the host's elements, the monolayer sets the other's, and no further compound is considered. A method in which the monolayer is unstable against its elements has no such limits. Heights count from the bent sheet, and nearest atoms are in Å from the defect's middle, with z along the normal. Moments are Hirshfeld's. A small v is a vacancy.", "notes": ["Ta_W(+1) is counted, in r²SCAN+rVV10 and the runs that start from it, with a net spin of 0 μB.", "Ta_W(+1) has another spin within 0.05 eV in HSE06, so its spin is undecided.", "At the charge +2, HSE06 didn't hold a further hole at the defect.", "At the charge -2, r²SCAN+rVV10 didn't hold a further electron at the defect.", "In the screened hybrid the charge +1 is stable over less than 0.15 eV, which is within the method's error."], "host_values": {"lattice_constants_Å": {"HSE06": [3.419], "r²SCAN+rVV10": [3.431], "rev-vdW-DF2": [3.437]}, "bonds_in_HSE06_Å": {"W–Se": [2.55]}, "band_gap_eV": {"HSE06": 1.49, "screened hybrid": 1.95, "r²SCAN+rVV10": 1.12, "rev-vdW-DF2": 1.09, "r²SCAN+rVV10 with spin–orbit coupling": 0.96}, "valence_band_from_the_vacuum_eV": {"HSE06": -5.59, "screened hybrid": -5.85, "r²SCAN+rVV10": -5.4, "rev-vdW-DF2": -5.42, "r²SCAN+rVV10 with spin–orbit coupling": -5.26}, "static_screening_length_in_r²SCAN+rVV10_Å": 47.7, "formation_energy_eV_per_formula_unit": {"HSE06": -1.8, "r²SCAN+rVV10": -1.48, "rev-vdW-DF2": -1.35}}, "formation_energy_when_neutral_eV": {"from bcc Ta and bcc W": {"HSE06": -1.07, "r²SCAN+rVV10": -1.12, "rev-vdW-DF2": -0.9}, "on the two limits": "They are lower bounds, since a guest's own compounds with the host's elements may form first, which can raise them by several eV.", "W-rich, with Ta from bcc Ta": {"HSE06": -1.07, "r²SCAN+rVV10": -1.12, "rev-vdW-DF2": -0.9}, "Se-rich, with Ta from bcc Ta": {"HSE06": -2.87, "r²SCAN+rVV10": -2.61, "rev-vdW-DF2": -2.25}}, "charge_with_the_Fermi_level_at_mid_gap": {"HSE06": "-1", "screened hybrid": "-1", "r²SCAN+rVV10": "-1", "rev-vdW-DF2": "-1"}, "charges_stable_within_the_gap": {"HSE06": [0, -1], "screened hybrid": [1, 0, -1]}, "charge_transition_levels": [{"transition": "(+1/0)", "caution": "Some of these results are doubtful; see the notes after them.", "from_the_vacuum_eV": {"HSE06": -5.81, "screened hybrid": -5.81, "r²SCAN+rVV10": -5.66, "rev-vdW-DF2": -5.68}, "above_the_valence_band_eV": {"HSE06": -0.22, "screened hybrid": 0.04, "r²SCAN+rVV10": -0.26, "rev-vdW-DF2": -0.26}, "below_the_conduction_band_eV": {"HSE06": 1.71, "screened hybrid": 1.92, "r²SCAN+rVV10": 1.37, "rev-vdW-DF2": 1.35}, "notes_on_the_results": {"caution": ["At the charge +1, r²SCAN+rVV10 has another shape or spin than HSE06, and rev-vdW-DF2 starts from that."]}}, {"transition": "(0/-1)", "caution": "Some of these results are doubtful; see the notes after them.", "from_the_vacuum_eV": {"HSE06": -5.04, "screened hybrid": -5.02, "r²SCAN+rVV10": -4.95, "rev-vdW-DF2": -4.98, "r²SCAN+rVV10 with spin–orbit coupling": -4.88}, "above_the_valence_band_eV": {"HSE06": 0.55, "screened hybrid": 0.82, "r²SCAN+rVV10": 0.46, "rev-vdW-DF2": 0.44, "r²SCAN+rVV10 with spin–orbit coupling": 0.38}, "below_the_conduction_band_eV": {"HSE06": 0.93, "screened hybrid": 1.13, "r²SCAN+rVV10": 0.66, "rev-vdW-DF2": 0.65, "r²SCAN+rVV10 with spin–orbit coupling": 0.58}, "notes_on_the_results": {"caution": ["In r²SCAN+rVV10 with spin–orbit coupling a carrier spreads over the cell, unlike in HSE06."]}}], "agreement_of_the_methods": "HSE06, r²SCAN+rVV10 and rev-vdW-DF2 agree on the sign of the formation energy from the elements, and span 0.22 eV, or 20% of the largest. HSE06, screened hybrid, r²SCAN+rVV10 and rev-vdW-DF2 agree on its charge at mid-gap. From the vacuum, the 4 functionals' (+1/0) levels span 0.15 eV, or 10% of HSE06's gap. From the vacuum, the 4 functionals' (0/-1) levels span 0.09 eV, or 6% of HSE06's gap.", "states": [{"charge": 1, "method": "HSE06", "net_spin_μB": 2, "structure": "One Ta lies on a site of W, with 6 Se at 2.59 (×4) and 2.61 (×2) Å and 6 W at 3.41 (×2), 3.48 (×2) and 3.52 (×2) Å.", "largest_moments_μB": ["W 0.24", "Ta 0.24", "W 0.24", "W 0.24", "W 0.24"], "Bader_charges_e": ["Ta +1.72"], "one_electron_levels_in_the_gap_eV": {"HSE06": ["0.21: down, empty, 65% on W, 27% on Se, 7% on Ta", "0.38: down, empty, 54% on W, 33% on Se, 13% on Ta"]}, "charge_correction_eV": 0.65, "nearest_atoms": ["Ta 0.00 0.00 0.00", "Se -1.79 -1.03 1.61", "Se -1.79 -1.03 -1.61", "Se -0.04 2.02 1.63", "Se -0.04 2.02 -1.63", "Se 1.73 -1.05 1.63", "Se 1.73 -1.05 -1.62", "W 1.69 2.95 0.00", "W 3.41 -0.01 0.00", "W -1.75 3.00 0.00", "W -3.52 -0.04 0.00", "W 1.73 -3.02 0.00", "W -1.80 -3.02 0.00"], "next_states_found": [{"higher_by_eV": {"HSE06": 0.01}, "net_spin_μB": 0, "structure": "One Ta lies on a site of W, with 6 Se at 2.59 (×4) and 2.61 (×2) Å and 6 W at 3.41 (×2), 3.48 (×2) and 3.50 (×2) Å. Its moments are opposed (a broken-symmetry state), so this isn't a true gap between multiplets."}]}, {"charge": 0, "method": "HSE06", "net_spin_μB": 1, "structure": "One Ta lies on a site of W, with 6 Se at 2.60 Å and 6 W at 3.45 (×4) and 3.47 (×2) Å.", "largest_moments_μB": ["Ta 0.14", "W 0.14", "W 0.14", "W 0.10", "W 0.09", "W 0.07", "W 0.07"], "Bader_charges_e": ["Ta +1.70"], "one_electron_levels_in_the_gap_eV": {"HSE06": ["0.35: down, empty, 54% on W, 34% on Se, 12% on Ta"], "r²SCAN+rVV10 with spin–orbit coupling": ["0.04 (×2): filled"]}, "nearest_atoms": ["Ta 0.00 0.00 0.00", "Se 1.75 -1.01 1.62", "Se 1.75 -1.01 -1.62", "Se -1.77 -1.01 -1.62", "Se -0.01 2.04 -1.62", "Se -0.01 2.04 1.62", "Se -1.77 -1.01 1.62", "W 3.45 0.00 0.00", "W 1.72 -2.98 0.00", "W 1.71 3.00 0.00", "W -1.74 -2.98 0.00", "W -1.73 3.01 0.00", "W -3.47 -0.01 0.00"]}, {"charge": -1, "method": "HSE06", "net_spin_μB": 0, "structure": "One Ta lies on a site of W, with 6 Se at 2.59 Å and 6 W at 3.44 Å.", "Bader_charges_e": ["Ta +1.69"], "one_electron_levels_in_the_gap_eV": {"HSE06": ["0.12: filled, 57% on W, 35% on Se, 8% on Ta"], "r²SCAN+rVV10 with spin–orbit coupling": ["0.03 (×2): filled"]}, "charge_correction_eV": 0.69, "nearest_atoms": ["Ta 0.00 0.00 0.00", "Se 0.00 2.02 -1.63", "Se 1.75 -1.01 -1.63", "Se -1.74 -1.01 -1.63", "Se 0.00 2.02 1.63", "Se -1.75 -1.01 1.63", "Se 1.75 -1.01 1.63", "W 1.72 -2.98 0.00", "W 1.72 2.98 0.00", "W -3.44 0.00 0.00", "W -1.72 -2.98 0.00", "W -1.72 2.98 0.00", "W 3.44 0.00 0.00"]}], "run_times": ["r²SCAN+rVV10 single point in our DFT code (48 atoms): 34 s on 4 vCPUs (Intel Xeon).", "r²SCAN+rVV10 rough relaxations of the search, up to eight in turn, in our DFT code, 14 runs (48 atoms): 65 to 1,227 s each on 4 vCPUs (AMD EPYC 9755).", "relaxations with a learned potential, and not DFT (48 atoms): 7 s on one shared H100.", "relaxations with the learned potential PET-MAD, and not DFT (48 atoms): 85 s on 16 vCPUs (AMD EPYC).", "r²SCAN+rVV10 single point in our DFT code, 5 runs (108 atoms): 76 to 193 s each on 16 vCPUs (Intel Xeon, Intel Xeon 6975P-C, Intel Xeon Platinum 8488C).", "r²SCAN+rVV10 relaxation in our DFT code, 6 runs (108 atoms): 98 to 316 s each on 16 vCPUs (AMD EPYC 9755, Intel Xeon 6975P-C, Intel Xeon Platinum 8488C).", "HSE06 single point in our DFT code (108 atoms): 291 s on 16 vCPUs (AMD EPYC 9755).", "HSE06 relaxation in our DFT code, 6 runs (108 atoms): 15 to 58 s each on one H100.", "HSE06 search for a lower electronic state in our DFT code, 3 runs (108 atoms): 51 to 58 s each on one H100.", "r²SCAN+rVV10 search for a lower electronic state in our DFT code, 3 runs (108 atoms): 507 to 899 s each on 16 vCPUs (AMD EPYC 9755, Intel Xeon Platinum 8488C).", "screened hybrid single point in our DFT code (108 atoms): 25 s on one H100.", "screened hybrid single point with a search for a lower electronic state in our DFT code, 3 runs (108 atoms): 48 to 150 s each on one H100.", "rev-vdW-DF2 single point in our DFT code (108 atoms): 64 s on 16 vCPUs (Intel Xeon).", "rev-vdW-DF2 relaxation with a search for a lower electronic state in our DFT code, 3 runs (108 atoms): 84 to 252 s each on 16 vCPUs (Intel Xeon 6975P-C, Intel Xeon Platinum 8259CL).", "r²SCAN+rVV10 spin–orbit single point in our DFT code (108 atoms): 15 s on one H100.", "r²SCAN+rVV10 spin–orbit single point with a search for a lower electronic state in our DFT code, 3 runs (108 atoms): 24 to 50 s each on one H100."]}